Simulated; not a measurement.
{"formula": "MgBeSe2", "space_group": "I-42d", "property": "point defect", "of": {"defect": "Al on Mg's site"}, "method": {"name": "HSE06 supercell at one k-point, with the atoms held where r²SCAN left them after a search in PBEsol, and corrected for its size", "program": "VASP 6.6.1, with our DFT code for the band gap and the permittivities, and pydefect 0.10.1 for the correction"}, "notes": ["Charges from +1 to −1 were calculated, in a supercell of 48 atoms whose images lie 10.4 Å apart. There, at one mean-value k-point, away from Γ, VASP relaxed ten defect structures with PBEsol, and then, with r²SCAN, the best at each charge that the defect held. A relaxation stops, often at its first step in the second functional, once it is predicted to gain under 4 meV more in the first or 8 meV in the second, and that gain is counted. One that runs out of steps may have up to 50 meV left. The size correction (after Kumagai and Oba) uses a static permittivity of 7.5 to 7.7 by axis.", "Only the nearest neighbours are listed, so longer bonds may be left out.", "The remaining notes are on the crystal's structure and ground state.", "The gap in r²SCAN is typically 20 to 30% too narrow, by our tests."], "caution": "Some of these results are doubtful; see the notes after them.", "values": {"host_band_gap_eV": 3.65, "stable_charges": null, "transition_levels": [{"charges": "+1/0", "above_valence_band_eV": null, "below_conduction_band_eV": null}, {"charges": "0/-1", "above_valence_band_eV": null, "below_conduction_band_eV": null}]}, "structure": {"cell": {"a": 5.644, "c": 10.715}, "sites": [["Mg", "4a", 0, 0, 0], ["Be", "4b", 0, 0, 0.5], ["Se", "8d", 0.2962, 0.25, 0.125]], "relaxed_in": "r²SCAN", "starting_structure": "a calculated one from the Alexandria database"}, "ground_state": {"method": "r²SCAN", "program": "our DFT code", "energy_above_hull_meV_per_atom": 44, "magnetic_order": "none"}, "notes_on_the_results": {"notes": ["VASP then ran HSE06 on four of the defect's structures and on the perfect cell, with the atoms held. Those are the states that were stable in r²SCAN or might become so, and the hybrid hasn't tested any other charge. The valence-band top is the perfect cell's highest level, moved by r²SCAN's step from its k-point to the true top, and the gap of 3.6 eV is HSE06's by our DFT code.", "As the Fermi level rises through the gap, the defect's charge seems to go from +1 to 0, then −1. (+1/0) isn't settled: at a charge of 0, the study in r²SCAN, with self-interaction taken out, traps its electron, and the hybrid binds it less than that study does, and by under 0.6 eV if at all, on a structure from that study. Whatever that state's energy, the charges +1 and −1 cross 3.43 eV above the valence-band top and 0.22 eV below the conduction-band bottom, so the donor level is at least that deep. (0/−1) isn't settled: at a charge of 0, the study in r²SCAN, with self-interaction taken out, traps its electron, and the hybrid binds it less than that study does, and by under 0.6 eV if at all, on a structure from that study. The charge of −1 may not be stable at all, since the state at a charge of 0 may lie lower.", "Counting from the valence-band top, the study from r²SCAN's energies, in the same gap, has (+1/0) at 3.10 eV. That study's energy at a charge of 0 isn't plain r²SCAN's, whose self-interaction tends to spread a carrier. The trapped electron's energy is taken from its orbital, as calculated in the same structure without that carrier. Not all of that study's levels are settled.", "At a charge of +1, it has 4 Se at 2.43 Å, where Mg had 4 Se at 2.57 Å. At a charge of −1, it has 4 Se at 2.56 to 3.03 Å and 1 Mg at 2.83 Å, where Mg had 4 Se at 2.57 Å, and lies 0.8 Å off the site.", "With self-interaction taken out, the study in r²SCAN traps an electron 0.55 eV from the conduction-band bottom, at a charge of 0. Methods can differ by half an eV or more on such a carrier, even on one structure.", "These further numbers aren't settled. A state at a charge of 0 isn't counted, since a carrier is bound less than in r²SCAN with its self-interaction taken out. If it is counted, then by HSE06's own states, at +1, 0 and −1, (+1/0) lies 0.24 eV below the conduction-band bottom, and (0/−1) lies 0.20 eV below the conduction-band bottom.", "No starting structure put a second electron into the first one's distortion, so a state with two may lie lower than any here, which would deepen its level or add one.", "HSE06 often makes so wide a gap too narrow, by a few tenths of an eV or, in the widest, by over 2 eV, so levels may lie further from one edge or both than is given, and one just inside the true gap may be missed."], "on_the_method": {"known_error": "Twenty donors' levels were 0.13 eV from measured ones on average, but the eight deeper than 0.1 eV were 0.3 off and the worst 1.2."}}, "run_times": {"this_property": ["Our DFT code, r²SCAN single point (8 atoms, 75 k-points): 3 s on 4 vCPUs (Intel Xeon 6975P-C).", "Our DFT code, HSE06 single point with band energies (8 atoms, 32 k-points, bands at 1 k-point): 23 s on 16 vCPUs (AMD EPYC).", "Our DFT code, r²SCAN single point with band energies (8 atoms, 5×5×5 k-mesh, bands at 4 k-points): 10 s on 4 vCPUs (AMD EPYC).", "Our DFT code, r²SCAN DFPT Γ-point phonons, permittivity and Born charges with their ground state (8 atoms, 75 k-points, further k-points of its own for the field's response): 20 s on 16 vCPUs (AMD EPYC).", "pydefect, finite-size charge corrections, 17 runs: 2 to 4 s each on 4 vCPUs (AMD EPYC), summing to 48 s.", "Its runs, timed or not, include those on the perfect crystal, and the semilocal search for the defect's structures."]}}